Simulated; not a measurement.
{"material": "amorphous Si₅₇K₃₀P₁₃ oxide", "nominal_atomic_percent": {"K": 11.47, "O": 61.76, "P": 4.97, "Si": 21.8}, "how_its_cells_were_made": "The learned potential PET-MAD-S 1.6 cooled 6 melts of about 98 atoms (starting temperature 4100 to 4400 K) at 89 to 96 K/ps, with its pressure corrected to DFT's, to 45% of their starting temperature, and then to 300 K in a few ps. VASP, in r²SCAN+rVV10 without spin, then relaxed each glass's atoms and volume at 0 K. Springs kept the hot anions from pairing. So fast a quench leaves more disorder than a real glass has, and the composition may really crystallise or unmix.", "cell": "Number 4 of 6. One cell's values scatter about the glass's.", "atoms_in_the_cell": {"K": 12, "O": 60, "P": 4, "Si": 22}, "structure": {"method": "A learned potential's quench, last relaxed in r²SCAN+rVV10 by our DFT code.", "cubic_cell_side_angstrom": 11.628, "positions_angstrom": {"K": [[7.17, 5.5, 8.95], [3.14, 3.35, 8.58], [1.27, 1.78, 1.26], [4.5, 4.99, 5.8], [6.25, 9.24, 11.4], [7.68, 10.35, 2.55], [1.35, 2.54, 4.48], [11.15, 5.71, 3.06], [4.73, 0.45, 6.28], [2.88, 6.58, 2.29], [2.87, 10.05, 3.13], [2.81, 8.91, 7.36]], "O": [[4.19, 2.56, 4.31], [9.5, 6.07, 0.68], [5.45, 0.48, 3.5], [1.86, 5.3, 4.29], [1.63, 0.22, 10.57], [5.43, 5.14, 2.25], [9.46, 8.57, 5.68], [3.16, 0.71, 8.39], [8.28, 10.41, 9.66], [8.53, 8.29, 8.15], [0.93, 8.16, 2.49], [6.63, 1.09, 8.11], [7.96, 5.11, 2.41], [3.55, 8.94, 0.76], [9.0, 10.69, 7.15], [8.71, 2.44, 3.82], [9.07, 6.14, 6.8], [4.12, 1.88, 1.87], [7.53, 7.74, 1.5], [0.69, 4.18, 10.13], [8.65, 0.18, 0.04], [7.63, 2.4, 10.55], [10.0, 0.67, 2.45], [8.22, 3.11, 8.16], [10.97, 3.16, 2.49], [9.76, 3.78, 10.12], [4.58, 5.7, 9.13], [9.89, 11.07, 4.7], [11.49, 5.74, 5.71], [0.48, 5.91, 0.5], [10.84, 10.69, 10.35], [5.83, 3.48, 7.51], [4.79, 9.33, 5.6], [6.23, 2.8, 2.79], [10.83, 4.58, 7.95], [9.65, 1.16, 9.43], [2.14, 6.71, 6.39], [7.44, 2.21, 6.03], [10.88, 8.26, 0.36], [10.46, 9.8, 2.56], [6.98, 7.68, 6.13], [3.88, 7.96, 9.95], [2.46, 4.08, 0.58], [0.68, 10.37, 0.89], [10.67, 6.28, 10.01], [8.57, 2.45, 1.31], [4.46, 6.17, 11.63], [5.24, 3.55, 0.07], [6.22, 1.11, 0.57], [6.52, 9.81, 7.61], [7.41, 10.08, 5.17], [1.75, 4.2, 6.54], [7.04, 4.38, 4.63], [0.71, 11.6, 3.61], [3.89, 10.51, 10.24], [1.6, 9.26, 10.35], [9.53, 3.92, 5.72], [6.96, 5.54, 0.08], [2.36, 6.06, 10.34], [3.89, 1.45, 10.89]], "P": [[6.89, 2.42, 7.51], [4.98, 1.87, 3.24], [3.85, 6.42, 10.19], [1.52, 5.49, 5.76]], "Si": [[7.76, 1.55, 0.28], [5.5, 5.04, 0.6], [8.99, 10.16, 5.61], [7.98, 6.27, 1.21], [8.04, 9.87, 8.17], [8.21, 3.27, 5.07], [1.53, 4.94, 11.32], [3.16, 0.33, 9.89], [0.74, 10.54, 10.91], [3.17, 9.19, 10.9], [4.85, 2.0, 0.4], [9.41, 11.42, 10.28], [10.84, 11.21, 3.35], [10.92, 4.73, 9.53], [8.53, 7.63, 6.64], [8.86, 2.58, 9.54], [10.28, 5.09, 6.54], [6.27, 9.21, 6.06], [11.61, 9.06, 1.65], [6.68, 4.36, 3.03], [9.69, 2.26, 2.52], [10.79, 6.71, 11.59]]}}, "density": {"method": "The volume that VASP's r²SCAN+rVV10 gave after the learned potential's quench.", "known_error": "It was 4% from the measured density (root mean square) in 45 oxide glasses and dense films.", "g_per_cm3": 2.29}, "thermal_conductivity": {"method": "Calculated by the harmonic theory of Allen and Feldman, in r²SCAN+rVV10 without spin, by our plane-wave PAW DFT code. That relaxed the cell's atoms again at its volume, to 0.003 eV/Å, and found its force constants by perturbation theory, at 500 eV and Γ. They were interpolated to 4×4×4 wavevectors, with the long-ranged forces of the Born charges. A mode's diffusivity sums its couplings to the others by the heat flux, and we gave that sum's delta function a Gaussian's standard deviation of 1.3 meV, which is four spacings of the lower half of the modes. The modes have Bose–Einstein statistics, and the structure is frozen at every temperature. Anharmonicity, the long free paths of sound waves, any electrons' heat and a film's interfaces are left out.", "known_error": "It usually reads low, and it failed its check on films. For about 55 bulk oxide glasses at room temperature, it gave a median 0.8 of the measured value, and 0.65 to 1.1 for eight in ten. About a quarter of those were measured as diffusivities, which we multiplied by our own heat capacities. For 19 oxide and nitride films the median was 0.8 too, but that range was 0.5 to 1.6, and it predicted the changes between one laboratory's films no better than assuming none. In–Zn and In–Ga–Zn oxides read 0.45 to 0.75, and no oxide of Hf or Zr could be checked. Other temperatures are nearly unchecked, and the cold values can be much lower still, as Si₃N₄'s was at 100 K.", "at_300_k_w_per_m_k": 0.564, "along_x_y_and_z_at_300_k_w_per_m_k": [0.581, 0.559, 0.553], "by_temperature_w_per_m_k": {"100 K": 0.325, "150 K": 0.414, "200 K": 0.478, "250 K": 0.527, "300 K": 0.564, "400 K": 0.618, "500 K": 0.653, "600 K": 0.676}}, "dielectric_response": {"method": "Perturbation theory in r²SCAN+rVV10 by our DFT code, on a shifted 2×2×2 mesh, with the ions' part from the harmonic modes at Γ. One soft mode can dominate that part in a cell.", "known_error": "These weren't themselves checked against measurements. In 356 oxide cells both constants were a median 2% above those of a method in VASP, whose static constant erred by about 25% against measured oxides. That one was 1.6 to 1.8 times too high for five of nine films with much La or Zr, and only 0.4 to 0.6 of the four highest measured constants, those of Nb₂O₅, SrTa₂O₆, LaLuO₃ and a bismuth borate.", "electronic_dielectric_constant": 2.18, "static_dielectric_constant": 5.66, "mean_born_charges_e": {"K": 1.18, "O": -1.56, "P": 3.16, "Si": 3.03}}, "run_times": ["r²SCAN+rVV10 relaxation, perturbation theory with a field and Allen–Feldman sums in our DFT code (98 atoms): 495 s on 16 vCPUs (AMD EPYC)."]}